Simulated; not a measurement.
{"series": "Capture at the levels of S_O in crystalline InGaZnO₄, with Ga and Zn ordered in rows", "what_changes": "the charge", "about": "These values are gathered from the members' own records, and the series may have further members that aren't given here. A pair of members is compared in the methods that have both. The methods disagree on it if two put it in opposite orders, each by more than any stated margin, and it's otherwise too close to tell if one is within that margin. Signs are counted likewise. A percentage is null where the mean size is within the margin. Agreement between methods doesn't show that they're right.", "quantities": [{"quantity": "the level above the valence band, in eV", "methods_and_checks": ["DFT, in supercells of 120 to 224 sites, with the screened hybrid HSE06, r²SCAN with 1/ε∞ of exact exchange (DD-r²SCAN), the middle-range hybrid HISS and plain r²SCAN. Each has its own band edges and its own curves, along the line between the two charges' minima. A small v is a vacancy. HSE06's levels passed their lab check, missing 55 measured ones, mostly in Si, Ge and GaN, by 0.13 eV on average (10% of the gap), while HISS's and r²SCAN's failed it. HSE06's differences within a host missed by 0.14 eV, nearly their own mean size, its only three in oxides were about 0.4 eV too shallow, and no gate oxide or silicon nitride was checked."], "members": [{"member": "(+4/+3)", "note": "It lies on site 4 of O's 4 kinds (3 In and 1 Zn at a mean 2.12 Å in the crystal). +4 is never the stable charge. +3 is never the stable charge. Its own record has further notes. In S_O(+4), S has left its site. In S_O(+3), S has left its site.", "HSE06": 2.08, "DD-r²SCAN": 2.57, "HISS": 2.72, "r²SCAN": 0.83}, {"member": "(+3/+2)", "note": "It lies on site 1 of O's 4 kinds (2 Ga and 2 Zn at a mean 1.99 Å in the crystal). +3 is never the stable charge. +2 is never the stable charge. Its own record has further notes. It's outside the gap in r²SCAN.", "HSE06": 0.14, "DD-r²SCAN": 0.65, "HISS": 0.52, "r²SCAN": -0.55}], "agreement": {"margin": 0.03, "all methods": {"on_each_member's_sign": {"agree": 1, "disagree": 1}, "on_each_pair's_order": {"agree": 1, "disagree": 0}}, "DD-r²SCAN against HSE06": {"on_each_member's_sign": {"disagree": 0}, "on_each_pair's_order": {"agree": 1, "disagree": 0}, "mean_difference": 0.5, "mean_absolute_difference_as_percent_of_the_mean_size": 45.0, "mean_absolute_difference_in_changes_between_members_as_percent_of_their_mean_size": 1.0}, "HISS against HSE06": {"on_each_member's_sign": {"disagree": 0}, "on_each_pair's_order": {"agree": 1, "disagree": 0}, "mean_difference": 0.51, "mean_absolute_difference_as_percent_of_the_mean_size": 45.9, "mean_absolute_difference_in_changes_between_members_as_percent_of_their_mean_size": 13.4}, "r²SCAN against HSE06": {"on_each_member's_sign": {"agree": 1, "disagree": 1}, "on_each_pair's_order": {"agree": 1, "disagree": 0}, "mean_difference": -0.97, "mean_absolute_difference_as_percent_of_the_mean_size": 87.4, "mean_absolute_difference_in_changes_between_members_as_percent_of_their_mean_size": 28.9}}}, {"quantity": "the mean of the two charges' relaxation energies, in eV", "methods_and_checks": ["DFT, in supercells of 120 to 224 sites, with the screened hybrid HSE06, r²SCAN with 1/ε∞ of exact exchange (DD-r²SCAN), the middle-range hybrid HISS and plain r²SCAN. Each has its own band edges and its own curves, along the line between the two charges' minima. A small v is a vacancy. These missed their lab check: 20 in HSE06, mostly in GaN, were too large by 0.17 eV on average (53% of their mean), as an offset and not a factor, though changes within a host were good to 28%."], "members": [{"member": "(+4/+3)", "note": "It lies on site 4 of O's 4 kinds (3 In and 1 Zn at a mean 2.12 Å in the crystal). +4 is never the stable charge. +3 is never the stable charge. Its own record has further notes. In S_O(+4), S has left its site. In S_O(+3), S has left its site. HSE06's, DD-r²SCAN's, HISS's and r²SCAN's rest on an extended curve.", "HSE06": 2.34, "DD-r²SCAN": 2.54, "HISS": 2.75, "r²SCAN": 1.99}, {"member": "(+3/+2)", "note": "It lies on site 1 of O's 4 kinds (2 Ga and 2 Zn at a mean 1.99 Å in the crystal). +3 is never the stable charge. +2 is never the stable charge. Its own record has further notes. r²SCAN's rests on an extended curve.", "HSE06": 0.95, "DD-r²SCAN": 1.03, "HISS": 1.07}]}, {"quantity": "the classical barrier to capturing an electron, in eV, where the level is in the gap and the curves give one under 2.5", "methods_and_checks": ["DFT, in supercells of 120 to 224 sites, with the screened hybrid HSE06, r²SCAN with 1/ε∞ of exact exchange (DD-r²SCAN), the middle-range hybrid HISS and plain r²SCAN. Each has its own band edges and its own curves, along the line between the two charges' minima. A small v is a vacancy. These missed their lab check: half of 16 in HSE06 were 0.12 to 2.3 eV where the measured activation energy is under 0.09, so a high one doesn't show that the real capture is slow."], "members": [{"member": "(+4/+3)", "note": "It lies on site 4 of O's 4 kinds (3 In and 1 Zn at a mean 2.12 Å in the crystal). +4 is never the stable charge. +3 is never the stable charge. Its own record has further notes. In S_O(+4), S has left its site. In S_O(+3), S has left its site. HSE06's, DD-r²SCAN's, HISS's and r²SCAN's rest on an extended curve.", "DD-r²SCAN": 0.08}, {"member": "(+3/+2)", "note": "It lies on site 1 of O's 4 kinds (2 Ga and 2 Zn at a mean 1.99 Å in the crystal). +3 is never the stable charge. +2 is never the stable charge. Its own record has further notes."}]}, {"quantity": "the classical barrier to capturing a hole, in eV, where the level is in the gap and the curves give one under 2.5", "methods_and_checks": ["DFT, in supercells of 120 to 224 sites, with the screened hybrid HSE06, r²SCAN with 1/ε∞ of exact exchange (DD-r²SCAN), the middle-range hybrid HISS and plain r²SCAN. Each has its own band edges and its own curves, along the line between the two charges' minima. A small v is a vacancy. These missed their lab check: half of 16 in HSE06 were 0.12 to 2.3 eV where the measured activation energy is under 0.09, so a high one doesn't show that the real capture is slow."], "members": [{"member": "(+4/+3)", "note": "It lies on site 4 of O's 4 kinds (3 In and 1 Zn at a mean 2.12 Å in the crystal). +4 is never the stable charge. +3 is never the stable charge. Its own record has further notes. In S_O(+4), S has left its site. In S_O(+3), S has left its site.", "HSE06": 0.07, "DD-r²SCAN": 0.02, "HISS": 0.03}, {"member": "(+3/+2)", "note": "It lies on site 1 of O's 4 kinds (2 Ga and 2 Zn at a mean 1.99 Å in the crystal). +3 is never the stable charge. +2 is never the stable charge. Its own record has further notes.", "DD-r²SCAN": 0.03, "HISS": 0.07}]}]}